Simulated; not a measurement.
{"formula": "Pd4Ge", "space_group": "Cmmm", "property": "surface energy and work function", "of": {"face": "(0 1 0)", "termination": "2 Pd, with Ge at 1.48 Å beneath it as cut"}, "method": {"name": "r²SCAN on a slab", "program": "dft", "known_error": "In our r²SCAN tests, work functions were 0.2 eV too low on average and up to 0.7 (37 faces of 16 crystals), and five elements' mean surface energies within 21% of measurement; compounds' are untested."}, "notes": ["The surface stress is rough: in our test on one face of a metal, it went from 0.8 to 1.9 N/m with the mesh and the thickness.", "The cut breaks 50.6 Pd–Pd (2.82 to 2.87 Å) bonds per nm², for the two new faces together.", "The slab is bare and stoichiometric. A learned potential (PET-OMat) chose its cut and starting positions, from which r²SCAN relaxed it. A reconstruction may have been missed, and no other thickness was tried."], "structure": {"cell": {"a": 4.026, "b": 9.991, "c": 3.928}, "sites": [["Pd", "4i", 0, 0.3527, 0], ["Pd", "4j", 0, 0.1496, 0.5], ["Ge", "2a", 0, 0, 0]], "relaxed_in": "r²SCAN", "starting_structure": "a calculated one from the Alexandria database", "slab": {"atoms": 30, "thickness_A": 15.0, "surface_cell": {"a": 5.62, "b": 5.62, "gamma": 88.6}}}, "values": {"surface_energy_J_per_m2": 1.41, "work_function_eV": 4.87, "tensile_surface_stress_averaged_over_directions_N_per_m": 1.9, "outer_atoms_move_out_from_slab_middle_A": {"Pd": -0.14}}, "ground_state": {"method": "r²SCAN", "program": "dft", "energy_above_hull_meV_per_atom": 29, "magnetic_order": "none"}, "notes_on_the_results": {"notes": ["Relaxing forms new Pd–Pd bonds of 2.78 Å in place of severed ones, and doubles the face's cell."]}, "run_times": {"this_property": ["The learned potential PET-OMat, first guess at the structure, which DFT may not use (5 atoms): 8 s on 4 vCPUs (AMD EPYC).", "The learned potential PET-OMat, screening and relaxations of candidate slabs, 3 runs (at most 112 atoms): from 29 s (1 face) to 3.1 min (13 faces) on 16 vCPUs (AMD EPYC), summing to 4.3 min.", "r²SCAN relaxation in a fixed cell, 4 runs (cell with vacuum): from 22 s (20 atoms, 81 k-points, 3 steps) to 2.1 min (40 atoms, 36 k-points, 4 steps) on 16 vCPUs, summing to 3.7 min.", "r²SCAN single point, 7 runs: from 7 s (5 atoms, 3,332 k-points) to 83 s (30 atoms, 100 k-points, cell with vacuum) on 16 vCPUs, summing to 4.8 min.", "r²SCAN single point (5 atoms, 2,772 k-points): 58 s on 4 vCPUs (Intel Xeon).", "Together these used 3.5 vCPU-hours.", "These runs were for 4 cuts of its faces together."]}}